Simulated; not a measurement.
{"formula": "CaMg14CoO16", "space_group": "Pmmm", "property": "relaxed structure and formation energy", "method": {"name": "r²SCAN+U (U = 2.3 eV on Co)", "program": "dft", "known_error": "On oxides and halides with a U in our tests, it missed measured formation enthalpies by 0.03 eV per atom and volumes by 1% on average. Its competing phases and elements may have used any of our builds. Put on one zero, their energies agreed within 0.13 meV per atom in nine of ten, but about one magnetic run in fifty ended in another state."}, "notes": ["A learned potential took the relaxation's first steps, and DFT finished it. No distortion of lower symmetry was looked for, except any that an order of spins or orbitals brings, so the crystal may be unstable against one.", "The hull is built from a list of measured and predicted phases of these elements, in the same method. Most of those were relaxed by a learned potential and then loosely by DFT, which in a few left the potential's cell as it was.", "The energies of the metals with a U, and of O₂, F₂ and Cl₂, each have a shift that is fitted to measured formation enthalpies.", "A label such as Mg1 counts that element's sites, in the structure's order.", "The formation energy is relative to fcc Ca, hcp Mg, Co's fitted energy and O₂'s fitted energy.", "In our tests on oxides, the gap in r²SCAN with a U missed measured ones by 0.5 eV on average, and was about as often too wide as too narrow.", "r²SCAN+U can choose the wrong magnetic order, or give one to a crystal that really has none."], "caution": "Some of these results are doubtful; see the notes after them.", "structure": {"cell": {"a": 4.274, "b": 8.489, "c": 8.508}, "sites": [["Ca", "1a", 0, 0, 0], ["Mg", "1c", 0, 0, 0.5], ["Mg", "1g", 0, 0.5, 0.5], ["Mg", "2o", 0.5, 0.256, 0], ["Mg", "2p", 0.5, 0.251, 0.5], ["Mg", "2s", 0.5, 0, 0.2558], ["Mg", "2t", 0.5, 0.5, 0.2503], ["Mg", "4u", 0, 0.2537, 0.2537], ["Co", "1e", 0, 0.5, 0], ["O", "1b", 0.5, 0, 0], ["O", "1d", 0.5, 0, 0.5], ["O", "1f", 0.5, 0.5, 0], ["O", "1h", 0.5, 0.5, 0.5], ["O", "2m", 0, 0.2619, 0], ["O", "2n", 0, 0.252, 0.5], ["O", "2q", 0, 0, 0.2637], ["O", "2r", 0, 0.5, 0.2567], ["O", "4v", 0.5, 0.2503, 0.2495]], "relaxed_in": "r²SCAN+U (U = 2.3 eV on Co)", "before_relaxation": {"source": "a calculated one from the Materials Project", "space_group": "Pmmm", "cell": {"a": 4.32, "b": 8.572, "c": 8.624}, "sites": [["Ca", "1a", 0, 0, 0], ["Mg", "1c", 0, 0, 0.5], ["Mg", "1g", 0, 0.5, 0.5], ["Mg", "2o", 0.5, 0.2557, 0], ["Mg", "2p", 0.5, 0.2511, 0.5], ["Mg", "2s", 0.5, 0, 0.256], ["Mg", "2t", 0.5, 0.5, 0.2505], ["Mg", "4u", 0, 0.2544, 0.2535], ["Co", "1e", 0, 0.5, 0], ["O", "1b", 0.5, 0, 0], ["O", "1d", 0.5, 0, 0.5], ["O", "1f", 0.5, 0.5, 0], ["O", "1h", 0.5, 0.5, 0.5], ["O", "2m", 0, 0.2632, 0], ["O", "2n", 0, 0.2518, 0.5], ["O", "2q", 0, 0, 0.2632], ["O", "2r", 0, 0.5, 0.2576], ["O", "4v", 0.5, 0.2503, 0.2489]]}}, "values": {"formation_energy_eV_per_atom": -2.912, "energy_above_hull_meV_per_atom": 37, "band_gap_eV": 3.48, "density_g_per_cm3": 3.74, "volume_Å3_per_atom": 9.65, "magnetic_order": "antiferromagnetic", "kind_of_order_is_decided_in_this_method": true, "net_moment_μB_per_formula_unit": 0.0, "dimensions_of_bonding": 3, "is_polar": false, "nearest_neighbours_Å": {"Mg–O": 2.01, "Co–O": 2.02, "Ca–O": 2.14}, "neighbours": {"Ca": "6 O (2 at 2.14, 2 at 2.22 and 2 at 2.24 Å) [CaO₆ octahedron]", "Mg1 and Mg2": "6 O at 2.01 to 2.14 Å [MgO₆ octahedron]", "Mg3, Mg4, Mg5, Mg6 and Mg7": "6 O at 2.07 to 2.18 Å [MgO₆ octahedron, angles 87 to 94°]", "Co": "6 O (2 at 2.02, 2 at 2.14 and 2 at 2.18 Å) [CoO₆ octahedron]", "O1": "2 Ca at 2.14 Å and 4 Mg (2 at 2.17 and 2 at 2.18 Å)", "O2, O4, O6 and O9": "6 Mg at 2.08 to 2.14 Å", "O3": "4 Mg (2 at 2.07 and 2 at 2.13 Å) and 2 Co at 2.14 Å", "O5": "1 Co at 2.02 Å, 4 Mg (2 at 2.14 and 2 at 2.16 Å) and 1 Ca at 2.22 Å", "O7": "5 Mg (1 at 2.01, 2 at 2.14 and 2 at 2.16 Å) and 1 Ca at 2.24 Å", "O8": "5 Mg (1 at 2.07, 2 at 2.09 and 2 at 2.14 Å) and 1 Co at 2.18 Å"}, "shortest_distances_of_other_pairs_Å": {"Mg–Mg": 2.96, "Mg–Co": 2.98, "Ca–Mg": 3.05}, "lowest_mixture_of_other_formulas": [{"formula": "MgO", "space_group": "Fm-3m", "share_of_atoms": 0.688, "formation_energy_eV_per_atom": -3.047, "structure_is_from": "the Materials Project"}, {"formula": "Mg3CoO4", "space_group": "Pm-3m", "share_of_atoms": 0.25, "formation_energy_eV_per_atom": -2.597, "structure_is_from": "the Materials Project"}, {"formula": "CaO", "space_group": "Fm-3m", "share_of_atoms": 0.062, "formation_energy_eV_per_atom": -3.293, "structure_is_from": "the Materials Project"}], "energy_above_that_mixture_meV_per_atom": 37}, "notes_on_the_results": {"notes": ["Through its 6 O, Ca shares edges with 12 Mg, and corners with 2 Ca (Ca–O–Ca 180°), 2 Mg and 2 Co. Through its 6 O, each Mg shares edges with 0 to 2 Ca, 8 to 12 Mg and 0 to 2 Co, and corners with 0 to 2 Ca, 4 to 6 Mg (Mg–O–Mg 175 to 180°) and 0 to 2 Co. Through its 6 O, Co shares edges with 12 Mg, and corners with 2 Ca, 2 Mg and 2 Co (Co–O–Co 180°).", "Another structure of this formula, one from the Materials Project in space group P4/mmm, lies 1 meV per atom above the crystal, which counts as a tie, and has nearly the same volume.", "Occupations of the d shells' natural orbitals, out of 1 for each spin, with U = 2.3 eV on Co: Co, majority 1.00 × 4, 0.99 and minority 0.99 × 2, 0.16, 0.12, 0.05.", "The electrons with a U may settle in several states, and this is the lowest that a search found in this cell. The orbitals with a U have less symmetry than the starting structure, and the atoms were free to follow.", "Whether the band gap is direct is left open, since the calculated cell, of 64 atoms, is nearly 32 copies of a smaller one, whose bands it folds together."]}, "run_times": {"relaxation_and_ground_state": ["The learned potential PET-OMat, first guess at the structure, which DFT may not use (32 atoms): 11 s on 4 vCPUs (AMD EPYC).", "r²SCAN+U single point (32 atoms, 32 k-points, spin-polarised): 57 s on 4 vCPUs (AMD EPYC).", "r²SCAN+U search for the lowest filling of the orbitals (32 atoms, 8 k-points, spin-polarised, light settings): 6.0 min on 4 vCPUs (AMD EPYC).", "r²SCAN+U search for the lowest filling of the orbitals (64 atoms, 8 k-points, spin-polarised, light settings): 30 s on 16 vCPUs (AMD EPYC).", "r²SCAN+U single point (32 atoms, 32 k-points, spin-polarised): 46 s on 4 vCPUs (AMD EPYC).", "r²SCAN+U single point, 13 runs: from 7 s (32 atoms, 32 k-points, light settings) to 27 s (64 atoms, 16 k-points, spin-polarised, light settings) on 16 vCPUs (AMD EPYC), summing to 4.2 min.", "r²SCAN+U relaxation, 4 runs (spin-polarised): from 20 s (32 atoms, 32 k-points, 5 steps) to 80 s (64 atoms, 72 k-points, 4 steps) on 16 vCPUs (AMD EPYC), summing to 2.9 min.", "r²SCAN+U single point with band energies, 2 runs (64 atoms, 72 k-points, spin-polarised): 1.9 min (bands at 31 k-points) and 3.3 min (bands at 107 k-points) on 16 vCPUs (AMD EPYC).", "Together these used 3.9 vCPU-hours."]}}